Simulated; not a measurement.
{"series": "Sc on Zn's site in different crystals", "what_changes": "the host, in order of its band gap", "about": "These values are gathered from the members' own records, and the series may have further members that aren't given here. A pair of members is compared in the methods that have both. The methods disagree on it if two put it in opposite orders, each by more than any stated margin, and it's otherwise too close to tell if one is within that margin. Signs are counted likewise. A percentage is null where the mean size is within the margin. Agreement between methods doesn't show that they're right.", "quantities": [{"quantity": "the donor level, at which it stops being positive, in eV below the conduction-band bottom", "methods_and_checks": ["Each member is one guest atom in a supercell at one k-point, corrected for the cell's size, and usually by a larger cell in r²SCAN, which in narrow gaps has four. With VASP its structures were searched for in PBEsol and relaxed in r²SCAN, with rVV10 where that is named. The hybrids HSE06 and DD-RSH-CAM, in our DFT code, start mainly from those and from each other's, and r²SCAN's levels are set against HSE06's band edges, so the three aren't independent. Spin–orbit coupling is left out. Where an element has several sites, members may be on different ones. A value that isn't settled is left out, and the members' own records have further doubts. On 104 measured levels r²SCAN was 14% of the gap off on average, which passed our mark. It missed on 3d metals on a site and in Ge. On 105 measured levels HSE06 was 13% of the gap off on average, which passed our mark. It missed on 3d metals on a site, on interstitials and in Ge. On 98 measured levels DD-RSH-CAM was 16% of the gap off on average, which passed our mark. It missed on 3d metals on a site, on interstitials, in Ge, on single acceptors, on interstitial hydrogen and on 3d metals. The tests of the method as it's run here weren't blind: the calculation, and our rules for which values count, were refined after results on those cases had been seen, though nothing was fitted to them. In earlier blind tests against measurement, all three passed our mark on hydrogen and missed it on single donors, and r²SCAN passed it on 3d metals and missed it on single acceptors. A level in the gap is never negative, so the tally of signs says nothing here."], "members": [{"member": "ZnO (P6_3mc)", "note": "A hydrogen-like model gives it in each method.", "r²SCAN": 0.03, "HSE06": 0.03, "DD-RSH-CAM": 0.03}, {"member": "ZnInGaO4 (R3m)", "note": "A hydrogen-like model gives it in each method.", "r²SCAN": 0.03, "HSE06": 0.03, "DD-RSH-CAM": 0.03}, {"member": "ZnTe (F-43m)", "note": "It rests on a trapped carrier's orbital in r²SCAN+rVV10.", "r²SCAN+rVV10": 0.64, "HSE06": 0.61, "DD-RSH-CAM": 0.83}, {"member": "ZnSe (F-43m)", "note": "A hydrogen-like model gives it in HSE06. It rests on a trapped carrier's orbital in r²SCAN.", "r²SCAN": 0.14, "HSE06": 0.02, "DD-RSH-CAM": 0.14}, {"member": "MgZn7Se8 (F-43m)", "note": "A hydrogen-like model gives it in HSE06. It rests on a trapped carrier's orbital in r²SCAN.", "r²SCAN": 0.19, "HSE06": 0.02, "DD-RSH-CAM": 0.26}, {"member": "Zn2SnO4 (P4_122)", "note": "A hydrogen-like model gives it in each method.", "r²SCAN": 0.03, "HSE06": 0.03, "DD-RSH-CAM": 0.03}, {"member": "MgZn3Se4 (P-43m)", "note": "It rests on a trapped carrier's orbital in r²SCAN. It isn't settled in HSE06.", "r²SCAN": 0.33, "DD-RSH-CAM": 0.3}, {"member": "Zn4SeS3 (P-43m)", "note": "It rests on a trapped carrier's orbital in r²SCAN. It isn't settled in HSE06.", "r²SCAN": 0.5, "DD-RSH-CAM": 0.31}, {"member": "MgZnSe2 (P-4m2)", "note": "It rests on a trapped carrier's orbital in r²SCAN+rVV10.", "r²SCAN+rVV10": 0.54, "HSE06": 0.16, "DD-RSH-CAM": 0.48}, {"member": "MgZnO2 (Pmc2_1)", "note": "A hydrogen-like model gives it in each method.", "r²SCAN": 0.08, "HSE06": 0.08, "DD-RSH-CAM": 0.08}, {"member": "ZnS (F-43m)", "note": "It rests on a trapped carrier's orbital in r²SCAN.", "r²SCAN": 0.74, "HSE06": 0.33, "DD-RSH-CAM": 0.51}], "agreement": {"margin": 0.05, "all methods": {"on_each_member's_sign": {"agree": 6, "disagree": 0, "too_close_to_tell": 5}, "on_each_pair's_order": {"agree": 32, "disagree": 2, "too_close_to_tell": 17}}, "r²SCAN against DD-RSH-CAM": {"on_each_member's_sign": {"agree": 6, "disagree": 0, "too_close_to_tell": 3}, "on_each_pair's_order": {"agree": 26, "disagree": 0, "too_close_to_tell": 10}, "mean_difference": 0.0422, "mean_absolute_difference_as_percent_of_the_mean_size": 30.8, "mean_absolute_difference_in_changes_between_members_as_percent_of_their_mean_size": 52.6}, "HSE06 against DD-RSH-CAM": {"on_each_member's_sign": {"agree": 4, "disagree": 0, "too_close_to_tell": 5}, "on_each_pair's_order": {"agree": 20, "disagree": 2, "too_close_to_tell": 14}, "mean_difference": -0.12, "mean_absolute_difference_as_percent_of_the_mean_size": 45.2, "mean_absolute_difference_in_changes_between_members_as_percent_of_their_mean_size": 45.8}, "r²SCAN+rVV10 against DD-RSH-CAM": {"on_each_member's_sign": {"agree": 2, "disagree": 0}, "on_each_pair's_order": {"agree": 1, "disagree": 0}, "mean_difference": -0.065, "mean_absolute_difference_as_percent_of_the_mean_size": 19.1, "mean_absolute_difference_in_changes_between_members_as_percent_of_their_mean_size": 71.4}}}, {"quantity": "the acceptor level, at which it turns negative, in eV above the valence-band top", "methods_and_checks": ["Each member is one guest atom in a supercell at one k-point, corrected for the cell's size, and usually by a larger cell in r²SCAN, which in narrow gaps has four. With VASP its structures were searched for in PBEsol and relaxed in r²SCAN, with rVV10 where that is named. The hybrids HSE06 and DD-RSH-CAM, in our DFT code, start mainly from those and from each other's, and r²SCAN's levels are set against HSE06's band edges, so the three aren't independent. Spin–orbit coupling is left out. Where an element has several sites, members may be on different ones. A value that isn't settled is left out, and the members' own records have further doubts. On 104 measured levels r²SCAN was 14% of the gap off on average, which passed our mark. It missed on 3d metals on a site and in Ge. On 105 measured levels HSE06 was 13% of the gap off on average, which passed our mark. It missed on 3d metals on a site, on interstitials and in Ge. On 98 measured levels DD-RSH-CAM was 16% of the gap off on average, which passed our mark. It missed on 3d metals on a site, on interstitials, in Ge, on single acceptors, on interstitial hydrogen and on 3d metals. The tests of the method as it's run here weren't blind: the calculation, and our rules for which values count, were refined after results on those cases had been seen, though nothing was fitted to them. In earlier blind tests against measurement, all three passed our mark on hydrogen and missed it on single donors, and r²SCAN passed it on 3d metals and missed it on single acceptors. A level in the gap is never negative, so the tally of signs says nothing here."], "members": [{"member": "ZnO (P6_3mc)", "note": "None is counted, though there may be one, in each method."}, {"member": "ZnInGaO4 (R3m)", "note": "None is counted, though there may be one, in each method."}, {"member": "ZnTe (F-43m)", "note": "None was found in HSE06. It isn't settled in r²SCAN+rVV10.", "DD-RSH-CAM": 2.54}, {"member": "ZnSe (F-43m)", "note": "None is counted, though there may be one, in each method."}, {"member": "MgZn7Se8 (F-43m)", "note": "None is counted, though there may be one, in each method."}, {"member": "Zn2SnO4 (P4_122)", "note": "None is counted, though there may be one, in each method."}, {"member": "MgZn3Se4 (P-43m)", "note": "None is counted, though there may be one, in each method."}, {"member": "Zn4SeS3 (P-43m)", "note": "None is counted, though there may be one, in r²SCAN. It isn't settled in HSE06.", "DD-RSH-CAM": 3.45}, {"member": "MgZnSe2 (P-4m2)", "note": "None is counted, though there may be one, in each method."}, {"member": "MgZnO2 (Pmc2_1)", "note": "None is counted, though there may be one, in each method."}, {"member": "ZnS (F-43m)", "note": "None is counted, though there may be one, in each method."}]}, {"quantity": "formation energy from the elements at 0 K, with the Fermi level in mid-gap, in eV", "methods_and_checks": ["The guest comes from its element at 0 K, and any atom that it replaces returns to its own, so no compound limits their chemical potentials. The Fermi level is in the middle of HSE06's gap, and each method has its own lowest charge there. The elements have r²SCAN's structures and magnetic orders in each method, but for weak moments and moves worth under 0.05 eV, and any change that r²SCAN found in a larger supercell is added in each. Unless it's noted otherwise, the r²SCAN and rev-vdW-DF2 values are VASP's, shifted by our DFT code's difference from it on single points in r²SCAN. The HSE06 value comes from the same code and supercells as its levels, with no dispersion forces. The rev-vdW-DF2 value comes from single points in VASP on r²SCAN's structures and spins, at each charge within 0.5 eV of the lowest in r²SCAN. HSE06's and rev-vdW-DF2's formation energies haven't been checked against measurements."], "members": [{"member": "ZnO (P6_3mc)", "note": "HSE06's value rests on elemental Sc, and a hybrid is poorly suited to a metal with partly filled d bands.", "r²SCAN": -5.35, "HSE06": -5.4, "rev-vdW-DF2": -5.25}, {"member": "ZnInGaO4 (R3m)", "note": "HSE06's value rests on elemental Sc, and a hybrid is poorly suited to a metal with partly filled d bands.", "r²SCAN": -5.97, "HSE06": -6.01, "rev-vdW-DF2": -5.82}, {"member": "ZnTe (F-43m)", "note": "HSE06's value rests on elemental Sc, and a hybrid is poorly suited to a metal with partly filled d bands.", "r²SCAN+rVV10": -0.74, "HSE06": -0.58, "rev-vdW-DF2": -0.5}, {"member": "ZnSe (F-43m)", "note": "HSE06's value rests on elemental Sc, and a hybrid is poorly suited to a metal with partly filled d bands.", "r²SCAN": -1.73, "HSE06": -1.65, "rev-vdW-DF2": -1.52}, {"member": "MgZn7Se8 (F-43m)", "note": "HSE06's value rests on elemental Sc, and a hybrid is poorly suited to a metal with partly filled d bands.", "r²SCAN": -1.84, "HSE06": -1.75, "rev-vdW-DF2": -1.58}, {"member": "Zn2SnO4 (P4_122)", "note": "HSE06's value rests on elemental Sc, and a hybrid is poorly suited to a metal with partly filled d bands.", "r²SCAN": -5.99, "HSE06": -6.07, "rev-vdW-DF2": -5.85}, {"member": "MgZn3Se4 (P-43m)", "note": "HSE06's value rests on elemental Sc, and a hybrid is poorly suited to a metal with partly filled d bands.", "r²SCAN": -1.9, "HSE06": -1.82, "rev-vdW-DF2": -1.67}, {"member": "Zn4SeS3 (P-43m)", "note": "HSE06's value rests on elemental Sc, and a hybrid is poorly suited to a metal with partly filled d bands.", "r²SCAN": -1.83, "HSE06": -1.79, "rev-vdW-DF2": -1.64}, {"member": "MgZnSe2 (P-4m2)", "note": "HSE06's value rests on elemental Sc, and a hybrid is poorly suited to a metal with partly filled d bands.", "r²SCAN+rVV10": -1.97, "HSE06": -1.85, "rev-vdW-DF2": -1.72}, {"member": "MgZnO2 (Pmc2_1)", "note": "HSE06's value rests on elemental Sc, and a hybrid is poorly suited to a metal with partly filled d bands.", "r²SCAN": -5.17, "HSE06": -5.2, "rev-vdW-DF2": -5.08}, {"member": "ZnS (F-43m)", "note": "HSE06's value rests on elemental Sc, and a hybrid is poorly suited to a metal with partly filled d bands.", "r²SCAN": -1.83, "HSE06": -1.78, "rev-vdW-DF2": -1.65}], "agreement": {"margin": 0.1, "all methods": {"on_each_member's_sign": {"agree": 11, "disagree": 0}, "on_each_pair's_order": {"agree": 41, "disagree": 0, "too_close_to_tell": 14}}, "rev-vdW-DF2 against HSE06": {"on_each_member's_sign": {"agree": 11, "disagree": 0}, "on_each_pair's_order": {"agree": 43, "disagree": 0, "too_close_to_tell": 12}, "mean_difference": 0.147, "mean_absolute_difference_as_percent_of_the_mean_size": 4.8, "mean_absolute_difference_in_changes_between_members_as_percent_of_their_mean_size": 1.8}, "r²SCAN against HSE06": {"on_each_member's_sign": {"agree": 9, "disagree": 0}, "on_each_pair's_order": {"agree": 26, "disagree": 0, "too_close_to_tell": 10}, "mean_difference": -0.0156, "mean_absolute_difference_as_percent_of_the_mean_size": 1.7, "mean_absolute_difference_in_changes_between_members_as_percent_of_their_mean_size": 3.4}, "r²SCAN+rVV10 against HSE06": {"on_each_member's_sign": {"agree": 2, "disagree": 0}, "on_each_pair's_order": {"agree": 1, "disagree": 0}, "mean_difference": -0.14, "mean_absolute_difference_as_percent_of_the_mean_size": 11.5, "mean_absolute_difference_in_changes_between_members_as_percent_of_their_mean_size": 3.1}}}]}